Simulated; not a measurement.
{"formula": "Sr2AgHfS5", "space_group": "Cmc2_1", "property": "band gap", "method": {"name": "HSE06, without phonons or spin–orbit coupling", "program": "dft", "known_error": "In our tests HSE06 closed several narrow gaps, of up to 0.3 eV, and an optical one of 0.75 eV. A zero can also be false where the real crystal has a lower symmetry."}, "notes": ["The calculation keeps the crystal's symmetry, so it could miss a gap that needs orbitals or charges to order, or atoms to pair."], "structure": {"cell": {"a": 3.843, "b": 17.55, "c": 12.339}, "sites": [["Ag", "4a", 0, 0.0357, 0], ["Sr", "4a", 0, 0.3719, 0.141], ["Sr", "4a", 0, 0.3873, 0.7619], ["Hf", "4a", 0, 0.2875, 0.439], ["S", "4a", 0, 0.0038, 0.6842], ["S", "4a", 0, 0.1462, 0.4467], ["S", "4a", 0, 0.2003, 0.0789], ["S", "4a", 0, 0.2152, 0.7982], ["S", "4a", 0, 0.4337, 0.3935]], "relaxed_in": "r²SCAN", "starting_structure": "a calculated one from the Alexandria database"}, "values": {"band_gap_eV": 0.0}, "ground_state": {"method": "r²SCAN", "program": "dft", "energy_above_hull_meV_per_atom": 87, "band_gap_eV": 0.0, "band_gap_with_spin_orbit_eV": 0.0, "magnetic_order": "none"}, "run_times": {"this_property": ["HSE06 single point with band energies (18 atoms, 60 k-points, bands at 8 k-points): 47 s on 32 vCPUs (AMD EPYC).", "HSE06 single point (18 atoms, 60 k-points): 40 s on 32 vCPUs (AMD EPYC).", "Together these used 46 vCPU-minutes."]}}